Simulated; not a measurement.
{"formula": "V", "space_group": "Im-3m", "property": "the elastic constants, and the bulk, shear and Young's moduli", "method": {"name": "small strains, starting from the crystal as relaxed in PBE", "program": "our DFT code", "run_in": "PBE", "as_run": ["Our DFT code strained the relaxed crystal, in PBE."], "in_general": "The cell is strained slightly along each independent direction, its atoms are relaxed, and the elastic constants are read from the stresses, in the ground state's own method and magnetic order. The moduli are Hill's means for a dense polycrystal at 0 K. They say how a perfect crystal gives at first, and nothing of when it yields or breaks. Our DFT code, VASP or ABINIT gives the forces and stresses, and our own scripts fit the constants to them. Outside our DFT code they also relax the atoms, and they correct VASP's stress for its cutoff."}, "notes": ["Our DFT code strained the relaxed crystal, in PBE."], "structure": {"cell": {"a": 2.996}, "sites": [["V", "2a", 0, 0, 0]], "relaxed_in": "PBE", "starting_structure": "a measured one from the Crystallography Open Database"}, "values": {"bulk_modulus_in_GPa": 184, "shear_modulus_in_GPa": 35, "Young's_modulus_in_GPa": 100}, "notes_on_the_results": {"notes": ["Elastic constants in GPa (atoms relaxed under strains of about 2%): C₁₁ = 269, C₁₂ = 141, C₄₄ = 23.3.", "A polycrystal, by Hill's mean: bulk modulus 184 GPa, shear modulus 35.5 GPa, Young's modulus 99.9 GPa, Poisson's ratio 0.41."]}, "run_times": {"this_calculation": ["Our DFT code, PBE relaxation in a fixed cell for the elastic constants, 2 runs (1 atom, 31×31×31 k-mesh, 1 step): 6 to 11 s each on 4 vCPUs (AMD EPYC)."]}}